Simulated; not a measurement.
{"formula": "SmFeGe2O7", "space_group": "P2_1/c", "property": "band gap", "method": {"name": "HSE06, without phonons or spin–orbit coupling", "program": "our DFT code", "known_error": "In our tests on 44 magnetic insulators of 3d metals, HSE06 missed the measured gap, mostly an edge of absorption, by 0.7 eV on average, and was usually too wide."}, "notes": ["Whether the gap is direct is judged in the zone of the magnetic cell, which is twice as large as the crystal's primitive cell and folds its bands.", "Real 4f levels can lie within the gap, and absorb light below it.", "Excitations within a partly filled d shell can absorb light far below this gap.", "The remaining notes are on the crystal's structure and ground state.", "Sm is calculated as trivalent, with its 4f electrons held in the core, so their moment and levels are left out. Its PAW file is pslibrary's, regenerated with an added f projector that was set by agreement with VASP.", "Sm's empty 4f level may really lie below the conduction band, and narrow the gap.", "r²SCAN+U can choose the wrong magnetic order, or give one to a crystal that really has none."], "values": {"band_gap_eV": 4.04, "gap_type": "direct", "least_direct_gap_eV": 4.04, "sizes_of_the_largest_moments_within_atomic_spheres_μB": {"Fe": 3.95, "O": 0.13}}, "structure": {"cell": {"a": 7.189, "b": 6.614, "c": 12.918, "beta": 117.28}, "sites": [["Sm", "4e", 0.2384, 0.1463, 0.4754], ["Fe", "4e", 0.2095, 0.1015, 0.7315], ["Ge", "4e", 0.2187, 0.6573, 0.4628], ["Ge", "4e", 0.2969, 0.5889, 0.723], ["O", "4e", 0.0111, 0.6652, 0.9261], ["O", "4e", 0.1499, 0.8113, 0.6866], ["O", "4e", 0.2105, 0.0484, 0.877], ["O", "4e", 0.2146, 0.1078, 0.2817], ["O", "4e", 0.2566, -0.0008, 0.0824], ["O", "4e", 0.4121, 0.6726, 0.9842], ["O", "4e", 0.4329, 0.1249, 0.6915]], "relaxed_in": "r²SCAN+U (U = 2.5 eV on Fe)", "starting_structure": "a calculated one from the Materials Project"}, "ground_state": {"method": "r²SCAN+U", "program": "our DFT code", "energy_above_hull_meV_per_atom": 3, "band_gap_eV": 2.94, "magnetic_order_without_4f_moments": "antiferromagnetic"}, "run_times": {"this_property": ["Our DFT code, HSE06 single point with band energies (88 atoms, 4 k-points, bands at 3 k-points, spin-polarised): 47 min on 32 vCPUs (AMD EPYC)."]}}